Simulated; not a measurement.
{"formula": "Zn2Al", "space_group": "I4/mmm", "property": "orbital make-up of the electronic states", "method": {"name": "r²SCAN, with Löwdin's projections of the states", "program": "our DFT code", "known_error": "In our tests on 61 crystals, our DFT code and VASP agreed within 0.05 eV on a centre and 1 point on a share nine times in ten, but another choice of orbitals often changes a share by 10 to 60% of itself, and typically moves a centre by 0.1 eV, or by 0.3 for an early metal's d and 0.7 for a metal's p."}, "notes": ["Our DFT code projects the states on free atoms' orbitals, made orthogonal by Löwdin's method, and our own script averages over energy, so counts and shares are approximate.", "A shell's centre is the mean energy of the middle 80% of its filled states, over all its element's atoms, and its marks are the means around their 10% and 90% points. Its count includes its share of the bonds, so a formally empty shell has one too.", "In our tests against measurement (in arXiv:1505.05245 and arXiv:2007.11150), r²SCAN put the d states of Zn and Cd 1.6 to 3.2 eV too high.", "Energies are from the Fermi level, and states are counted down to −17 eV. A shell may have gaps between its marks, so its centre is a mean and needn't be a level. Weight in a distant band can pull a mark far out, and the centre too.", "Densities of states are of both spins, and are converged to about 5%, except beside narrow peaks and in dips. Those at the Fermi level are averaged over about 0.1 eV, so beside a steep edge they take in its tail."], "caution": "Some of these results are doubtful; see the notes after them.", "structure": {"cell": {"a": 2.772, "c": 11.725}, "sites": [["Zn", "4e", 0, 0, 0.3313], ["Al", "2a", 0, 0, 0]], "relaxed_in": "r²SCAN", "starting_structure": "a calculated one from the Alexandria database"}, "values": {"filled_shells": {"Zn 3d": {"electrons_per_atom": 10.0, "centre_eV": -7.93, "lower_mark_eV": -8.5, "upper_mark_eV": -7.4}, "Al 3p": {"electrons_per_atom": 2.8, "centre_eV": -4.54, "lower_mark_eV": -8.9, "upper_mark_eV": -1.0}}, "states_at_the_fermi_level_per_eV_per_atom": 0.28, "mean_states_per_eV_per_atom_in_ranges_from_the_fermi_level": {"−1.5 to 0 eV": 0.3, "−0.3 to 0 eV": 0.28, "0 to 0.3 eV": 0.28, "0 to 1.5 eV": 0.31}, "shares_at_the_fermi_level_percent": {"Al 3p": 30, "Zn 3d": 2, "the rest": 67}, "states_at_the_fermi_level_per_eV_per_atom_of_its_element": {"Zn 3d": 0.01, "Al 3p": 0.25}}, "ground_state": {"method": "r²SCAN", "program": "our DFT code", "energy_above_hull_meV_per_atom": 39, "magnetic_order": "none"}, "notes_on_the_results": {"notes": ["Within 1.5 eV of the Fermi level the density of states, per eV and atom and averaged over about 0.1 eV, is highest (0.33) at +1.05 eV. Within 1.5 eV of the Fermi level it is lowest (0.28) at the Fermi level.", "The rest of the states lies in shells that aren't named, such as most elements' outer s, or in no orbital, as between the atoms. At the Fermi level it is so large that the named shells are a poor description. Most metals' empty p shells aren't projected on, so their neighbours' counts and shares take in part of that weight."]}, "run_times": {"this_property": ["Our DFT code, r²SCAN single point with density of states (3 atoms, 13×13×13 k-mesh, 24×24×24 k-mesh for the density of states): 23 s on 4 vCPUs (Intel Xeon)."]}}